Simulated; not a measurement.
{"series": "on α-cristobalite SiO₂(101) with 4.9 single silanols per nm²: first AlL₃ binds at O–H and loses L as HL; and in this step H₂O₂ replaces the grafted group's L with OOH, releasing HL", "what_changes": "the ligand L", "about": "These values are gathered from the members' own records, and the series may have further members that aren't given here. A pair of members is compared in the methods that have both. The methods disagree on it if two put it in opposite orders, each by more than any stated margin, and it's otherwise too close to tell if one is within that margin. Signs are counted likewise. A percentage is null where the mean size is within the margin. Agreement between methods doesn't show that they're right.", "quantities": [{"quantity": "the barrier from the lowest earlier minimum on the surface to the saddle, in eV", "methods_and_checks": [{"for": ["Cl"], "about": "Plane-wave PAW DFT on slabs in VASP 6.6.1, with no zero-point terms. A learned potential proposed the structures, r²SCAN+rVV10 converged them, and any other method is a single point on those. This sort of step missed our check against measurements. Against 4 measured apparent activation energies, of silanes with silica's OH and of water with Al–CH₃, with zero-point terms added, r²SCAN+rVV10 was off by 0.27 eV on average (31% of their mean size), and too low in 2. On the same structures the error was 0.26 eV (30%) in HSE06-D3(BJ), 0.28 eV (33%) in rev-vdW-DF2, 0.48 eV (56%) in RPBE. Of 5 differences over 0.3 eV between those cases, r²SCAN+rVV10 had the right sign in 3, and was off by 0.45 eV (55%) on average. One reference was measured in supercritical CO₂, and one is our slope through two measured rates. No barrier of a metal precursor, or on a nitride, was checked. As a rough test of energies, one molecule's ligand exchanges in r²SCAN+rVV10 released this share of a whole cycle's measured heat, which includes the film's condensation: 72% for Al₂O₃. These checks, and any counts of repeated searches, are from calculations in our DFT code, another code. On our DFT code's structures for 81 cases, VASP's barriers and energies differed from that code's by a mean 0.016 eV in r²SCAN+rVV10 (1.4% of their mean size), by 0.009 eV or less in HSE06-D3(BJ) and RPBE (under 1%), and by 0.031 eV in rev-vdW-DF2 (3%). In the 38 quickest of 64 cases that were repeated whole, r²SCAN+rVV10's values differed by a median 0.013 eV (1%). But three of those searches ended with another path or site, and had values up to fourfold, or 1.5 eV, apart. RPBE has no dispersion term, so can put a state that dispersion binds, as it does a large adsorbed molecule, far too high. The methods' agreement is therefore also counted without it."}, {"for": ["Et", "Me"], "about": "Plane-wave PAW DFT on slabs in VASP 6.6.1, with no zero-point terms. A learned potential proposed the structures, r²SCAN+rVV10 converged them, and any other method is a single point on those. This sort of step missed our check against measurements. Against 4 measured apparent activation energies, of silanes with silica's OH and of water with Al–CH₃, with zero-point terms added, r²SCAN+rVV10 was off by 0.27 eV on average (31% of their mean size), and too low in 2. On the same structures the error was 0.26 eV (30%) in HSE06-D3(BJ), 0.28 eV (33%) in rev-vdW-DF2, 0.48 eV (56%) in RPBE. Of 5 differences over 0.3 eV between those cases, r²SCAN+rVV10 had the right sign in 3, and was off by 0.45 eV (55%) on average. One reference was measured in supercritical CO₂, and one is our slope through two measured rates. No barrier of a metal precursor, or on a nitride, was checked. As a rough test of energies, one molecule's ligand exchanges in r²SCAN+rVV10 released this share of a whole cycle's measured heat, which includes the film's condensation: 72% for Al₂O₃. These checks, and any counts of repeated searches, are from calculations in our DFT code, another code. On our DFT code's structures for 81 cases, VASP's barriers and energies differed from that code's by a mean 0.016 eV in r²SCAN+rVV10 (1.4% of their mean size), by 0.009 eV or less in HSE06-D3(BJ) and RPBE (under 1%), and by 0.031 eV in rev-vdW-DF2 (3%). In the 38 quickest of 64 cases that were repeated whole, r²SCAN+rVV10's values differed by a median 0.013 eV (1%). But three of those searches ended with another path or site, and had values up to fourfold, or 1.5 eV, apart. RPBE has no dispersion term, so can put a state that dispersion binds, as it does a large adsorbed molecule, far too high. The methods' agreement is therefore also counted without it. A value “on a cluster” is a hybrid's on the slab, corrected to the named method on a cluster that is cut from it, and so isn't independent of that hybrid's."}], "members": [{"member": "Cl", "note": "Its own record lists a doubt.", "r²SCAN+rVV10": 1.25, "HSE06-D3(BJ)": 1.31, "rev-vdW-DF2": 1.19, "RPBE": 1.31}, {"member": "Et", "note": "Its own record lists a doubt.", "r²SCAN+rVV10": 0.67, "CCSD(T) on a cluster": 0.98, "HSE06-D3(BJ)": 0.83, "rev-vdW-DF2": 0.65, "RPBE": 0.82, "ωB97M-V on a cluster": 0.97}, {"member": "Me", "note": "Its own record lists a doubt.", "r²SCAN+rVV10": 0.76, "CCSD(T) on a cluster": 1.06, "HSE06-D3(BJ)": 0.86, "rev-vdW-DF2": 0.71, "RPBE": 0.77, "ωB97M-V on a cluster": 1.01}], "agreement": {"margin": 0.03, "all methods but RPBE and CCSD(T) on a cluster and ωB97M-V on a cluster": {"on_each_member's_sign": {"agree": 3, "disagree": 0}, "on_each_pair's_order": {"agree": 2, "disagree": 0, "too_close_to_tell": 1}}, "all methods": {"on_each_member's_sign": {"agree": 3, "disagree": 0}, "on_each_pair's_order": {"agree": 2, "disagree": 1}}, "HSE06-D3(BJ) against r²SCAN+rVV10": {"on_each_member's_sign": {"agree": 3, "disagree": 0}, "on_each_pair's_order": {"agree": 2, "disagree": 0, "too_close_to_tell": 1}, "mean_difference": 0.107, "mean_absolute_difference_as_percent_of_the_mean_size": 11.9, "mean_absolute_difference_in_changes_between_members_as_percent_of_their_mean_size": 17.2}, "rev-vdW-DF2 against r²SCAN+rVV10": {"on_each_member's_sign": {"agree": 3, "disagree": 0}, "on_each_pair's_order": {"agree": 3, "disagree": 0}, "mean_difference": -0.0433, "mean_absolute_difference_as_percent_of_the_mean_size": 4.9, "mean_absolute_difference_in_changes_between_members_as_percent_of_their_mean_size": 6.9}, "RPBE against r²SCAN+rVV10": {"on_each_member's_sign": {"agree": 3, "disagree": 0}, "on_each_pair's_order": {"agree": 2, "disagree": 1}, "mean_difference": 0.0733, "mean_absolute_difference_as_percent_of_the_mean_size": 8.2, "mean_absolute_difference_in_changes_between_members_as_percent_of_their_mean_size": 24.1}, "CCSD(T) on a cluster against r²SCAN+rVV10": {"on_each_member's_sign": {"agree": 2, "disagree": 0}, "on_each_pair's_order": {"agree": 1, "disagree": 0}, "mean_difference": 0.305, "mean_absolute_difference_as_percent_of_the_mean_size": 42.7, "mean_absolute_difference_in_changes_between_members_as_percent_of_their_mean_size": 11.1}, "ωB97M-V on a cluster against r²SCAN+rVV10": {"on_each_member's_sign": {"agree": 2, "disagree": 0}, "on_each_pair's_order": {"agree": 1, "disagree": 0}, "mean_difference": 0.275, "mean_absolute_difference_as_percent_of_the_mean_size": 38.5, "mean_absolute_difference_in_changes_between_members_as_percent_of_their_mean_size": 55.6}}}, {"quantity": "the largest rise on the whole way from the reactants to the products, any desorption included, in eV", "methods_and_checks": [{"for": ["Cl"], "about": "Plane-wave PAW DFT on slabs in VASP 6.6.1, with no zero-point terms. A learned potential proposed the structures, r²SCAN+rVV10 converged them, and any other method is a single point on those. This sort of step missed our check against measurements. Against 4 measured apparent activation energies, of silanes with silica's OH and of water with Al–CH₃, with zero-point terms added, r²SCAN+rVV10 was off by 0.27 eV on average (31% of their mean size), and too low in 2. On the same structures the error was 0.26 eV (30%) in HSE06-D3(BJ), 0.28 eV (33%) in rev-vdW-DF2, 0.48 eV (56%) in RPBE. Of 5 differences over 0.3 eV between those cases, r²SCAN+rVV10 had the right sign in 3, and was off by 0.45 eV (55%) on average. One reference was measured in supercritical CO₂, and one is our slope through two measured rates. No barrier of a metal precursor, or on a nitride, was checked. As a rough test of energies, one molecule's ligand exchanges in r²SCAN+rVV10 released this share of a whole cycle's measured heat, which includes the film's condensation: 72% for Al₂O₃. These checks, and any counts of repeated searches, are from calculations in our DFT code, another code. On our DFT code's structures for 81 cases, VASP's barriers and energies differed from that code's by a mean 0.016 eV in r²SCAN+rVV10 (1.4% of their mean size), by 0.009 eV or less in HSE06-D3(BJ) and RPBE (under 1%), and by 0.031 eV in rev-vdW-DF2 (3%). In the 38 quickest of 64 cases that were repeated whole, r²SCAN+rVV10's values differed by a median 0.013 eV (1%). But three of those searches ended with another path or site, and had values up to fourfold, or 1.5 eV, apart. RPBE has no dispersion term, so can put a state that dispersion binds, as it does a large adsorbed molecule, far too high. The methods' agreement is therefore also counted without it."}, {"for": ["Et", "Me"], "about": "Plane-wave PAW DFT on slabs in VASP 6.6.1, with no zero-point terms. A learned potential proposed the structures, r²SCAN+rVV10 converged them, and any other method is a single point on those. This sort of step missed our check against measurements. Against 4 measured apparent activation energies, of silanes with silica's OH and of water with Al–CH₃, with zero-point terms added, r²SCAN+rVV10 was off by 0.27 eV on average (31% of their mean size), and too low in 2. On the same structures the error was 0.26 eV (30%) in HSE06-D3(BJ), 0.28 eV (33%) in rev-vdW-DF2, 0.48 eV (56%) in RPBE. Of 5 differences over 0.3 eV between those cases, r²SCAN+rVV10 had the right sign in 3, and was off by 0.45 eV (55%) on average. One reference was measured in supercritical CO₂, and one is our slope through two measured rates. No barrier of a metal precursor, or on a nitride, was checked. As a rough test of energies, one molecule's ligand exchanges in r²SCAN+rVV10 released this share of a whole cycle's measured heat, which includes the film's condensation: 72% for Al₂O₃. These checks, and any counts of repeated searches, are from calculations in our DFT code, another code. On our DFT code's structures for 81 cases, VASP's barriers and energies differed from that code's by a mean 0.016 eV in r²SCAN+rVV10 (1.4% of their mean size), by 0.009 eV or less in HSE06-D3(BJ) and RPBE (under 1%), and by 0.031 eV in rev-vdW-DF2 (3%). In the 38 quickest of 64 cases that were repeated whole, r²SCAN+rVV10's values differed by a median 0.013 eV (1%). But three of those searches ended with another path or site, and had values up to fourfold, or 1.5 eV, apart. RPBE has no dispersion term, so can put a state that dispersion binds, as it does a large adsorbed molecule, far too high. The methods' agreement is therefore also counted without it. A value “on a cluster” is a hybrid's on the slab, corrected to the named method on a cluster that is cut from it, and so isn't independent of that hybrid's."}], "members": [{"member": "Cl", "note": "Its own record lists a doubt.", "r²SCAN+rVV10": 1.25, "HSE06-D3(BJ)": 1.31, "rev-vdW-DF2": 1.19, "RPBE": 1.31}, {"member": "Et", "note": "Its own record lists a doubt.", "r²SCAN+rVV10": 0.67, "CCSD(T) on a cluster": 0.98, "HSE06-D3(BJ)": 0.83, "rev-vdW-DF2": 0.65, "RPBE": 0.82, "ωB97M-V on a cluster": 0.97}, {"member": "Me", "note": "Its own record lists a doubt.", "r²SCAN+rVV10": 0.76, "CCSD(T) on a cluster": 1.06, "HSE06-D3(BJ)": 0.86, "rev-vdW-DF2": 0.71, "RPBE": 0.77, "ωB97M-V on a cluster": 1.01}], "agreement": {"margin": 0.03, "all methods but RPBE and CCSD(T) on a cluster and ωB97M-V on a cluster": {"on_each_member's_sign": {"agree": 3, "disagree": 0}, "on_each_pair's_order": {"agree": 2, "disagree": 0, "too_close_to_tell": 1}}, "all methods": {"on_each_member's_sign": {"agree": 3, "disagree": 0}, "on_each_pair's_order": {"agree": 2, "disagree": 1}}, "HSE06-D3(BJ) against r²SCAN+rVV10": {"on_each_member's_sign": {"agree": 3, "disagree": 0}, "on_each_pair's_order": {"agree": 2, "disagree": 0, "too_close_to_tell": 1}, "mean_difference": 0.107, "mean_absolute_difference_as_percent_of_the_mean_size": 11.9, "mean_absolute_difference_in_changes_between_members_as_percent_of_their_mean_size": 17.2}, "rev-vdW-DF2 against r²SCAN+rVV10": {"on_each_member's_sign": {"agree": 3, "disagree": 0}, "on_each_pair's_order": {"agree": 3, "disagree": 0}, "mean_difference": -0.0433, "mean_absolute_difference_as_percent_of_the_mean_size": 4.9, "mean_absolute_difference_in_changes_between_members_as_percent_of_their_mean_size": 6.9}, "RPBE against r²SCAN+rVV10": {"on_each_member's_sign": {"agree": 3, "disagree": 0}, "on_each_pair's_order": {"agree": 2, "disagree": 1}, "mean_difference": 0.0733, "mean_absolute_difference_as_percent_of_the_mean_size": 8.2, "mean_absolute_difference_in_changes_between_members_as_percent_of_their_mean_size": 24.1}, "CCSD(T) on a cluster against r²SCAN+rVV10": {"on_each_member's_sign": {"agree": 2, "disagree": 0}, "on_each_pair's_order": {"agree": 1, "disagree": 0}, "mean_difference": 0.305, "mean_absolute_difference_as_percent_of_the_mean_size": 42.7, "mean_absolute_difference_in_changes_between_members_as_percent_of_their_mean_size": 11.1}, "ωB97M-V on a cluster against r²SCAN+rVV10": {"on_each_member's_sign": {"agree": 2, "disagree": 0}, "on_each_pair's_order": {"agree": 1, "disagree": 0}, "mean_difference": 0.275, "mean_absolute_difference_as_percent_of_the_mean_size": 38.5, "mean_absolute_difference_in_changes_between_members_as_percent_of_their_mean_size": 55.6}}}, {"quantity": "the saddle's energy from the gas, in eV", "methods_and_checks": [{"for": ["Cl"], "about": "Plane-wave PAW DFT on slabs in VASP 6.6.1, with no zero-point terms. A learned potential proposed the structures, r²SCAN+rVV10 converged them, and any other method is a single point on those. This sort of step missed our check against measurements. Against 4 measured apparent activation energies, of silanes with silica's OH and of water with Al–CH₃, with zero-point terms added, r²SCAN+rVV10 was off by 0.27 eV on average (31% of their mean size), and too low in 2. On the same structures the error was 0.26 eV (30%) in HSE06-D3(BJ), 0.28 eV (33%) in rev-vdW-DF2, 0.48 eV (56%) in RPBE. Of 5 differences over 0.3 eV between those cases, r²SCAN+rVV10 had the right sign in 3, and was off by 0.45 eV (55%) on average. One reference was measured in supercritical CO₂, and one is our slope through two measured rates. No barrier of a metal precursor, or on a nitride, was checked. As a rough test of energies, one molecule's ligand exchanges in r²SCAN+rVV10 released this share of a whole cycle's measured heat, which includes the film's condensation: 72% for Al₂O₃. These checks, and any counts of repeated searches, are from calculations in our DFT code, another code. On our DFT code's structures for 81 cases, VASP's barriers and energies differed from that code's by a mean 0.016 eV in r²SCAN+rVV10 (1.4% of their mean size), by 0.009 eV or less in HSE06-D3(BJ) and RPBE (under 1%), and by 0.031 eV in rev-vdW-DF2 (3%). In the 38 quickest of 64 cases that were repeated whole, r²SCAN+rVV10's values differed by a median 0.013 eV (1%). But three of those searches ended with another path or site, and had values up to fourfold, or 1.5 eV, apart. RPBE has no dispersion term, so can put a state that dispersion binds, as it does a large adsorbed molecule, far too high. The methods' agreement is therefore also counted without it."}, {"for": ["Et", "Me"], "about": "Plane-wave PAW DFT on slabs in VASP 6.6.1, with no zero-point terms. A learned potential proposed the structures, r²SCAN+rVV10 converged them, and any other method is a single point on those. This sort of step missed our check against measurements. Against 4 measured apparent activation energies, of silanes with silica's OH and of water with Al–CH₃, with zero-point terms added, r²SCAN+rVV10 was off by 0.27 eV on average (31% of their mean size), and too low in 2. On the same structures the error was 0.26 eV (30%) in HSE06-D3(BJ), 0.28 eV (33%) in rev-vdW-DF2, 0.48 eV (56%) in RPBE. Of 5 differences over 0.3 eV between those cases, r²SCAN+rVV10 had the right sign in 3, and was off by 0.45 eV (55%) on average. One reference was measured in supercritical CO₂, and one is our slope through two measured rates. No barrier of a metal precursor, or on a nitride, was checked. As a rough test of energies, one molecule's ligand exchanges in r²SCAN+rVV10 released this share of a whole cycle's measured heat, which includes the film's condensation: 72% for Al₂O₃. These checks, and any counts of repeated searches, are from calculations in our DFT code, another code. On our DFT code's structures for 81 cases, VASP's barriers and energies differed from that code's by a mean 0.016 eV in r²SCAN+rVV10 (1.4% of their mean size), by 0.009 eV or less in HSE06-D3(BJ) and RPBE (under 1%), and by 0.031 eV in rev-vdW-DF2 (3%). In the 38 quickest of 64 cases that were repeated whole, r²SCAN+rVV10's values differed by a median 0.013 eV (1%). But three of those searches ended with another path or site, and had values up to fourfold, or 1.5 eV, apart. RPBE has no dispersion term, so can put a state that dispersion binds, as it does a large adsorbed molecule, far too high. The methods' agreement is therefore also counted without it. A value “on a cluster” is a hybrid's on the slab, corrected to the named method on a cluster that is cut from it, and so isn't independent of that hybrid's."}], "members": [{"member": "Cl", "note": "Its own record lists a doubt.", "r²SCAN+rVV10": 0.23, "HSE06-D3(BJ)": 0.41, "rev-vdW-DF2": 0.26, "RPBE": 0.87}, {"member": "Et", "note": "Its own record lists a doubt.", "r²SCAN+rVV10": -0.27, "CCSD(T) on a cluster": 0.13, "HSE06-D3(BJ)": -0.06, "rev-vdW-DF2": -0.21, "RPBE": 0.33, "ωB97M-V on a cluster": 0.11}, {"member": "Me", "note": "Its own record lists a doubt.", "r²SCAN+rVV10": -0.14, "CCSD(T) on a cluster": 0.28, "HSE06-D3(BJ)": 0.07, "rev-vdW-DF2": -0.1, "RPBE": 0.44, "ωB97M-V on a cluster": 0.25}], "agreement": {"margin": 0.03, "all methods but RPBE and CCSD(T) on a cluster and ωB97M-V on a cluster": {"on_each_member's_sign": {"agree": 2, "disagree": 1}, "on_each_pair's_order": {"agree": 3, "disagree": 0}}, "all methods": {"on_each_member's_sign": {"agree": 1, "disagree": 2}, "on_each_pair's_order": {"agree": 3, "disagree": 0}}, "HSE06-D3(BJ) against r²SCAN+rVV10": {"on_each_member's_sign": {"agree": 2, "disagree": 1}, "on_each_pair's_order": {"agree": 3, "disagree": 0}, "mean_difference": 0.2, "mean_absolute_difference_as_percent_of_the_mean_size": 93.8, "mean_absolute_difference_in_changes_between_members_as_percent_of_their_mean_size": 6.0}, "rev-vdW-DF2 against r²SCAN+rVV10": {"on_each_member's_sign": {"agree": 3, "disagree": 0}, "on_each_pair's_order": {"agree": 3, "disagree": 0}, "mean_difference": 0.0433, "mean_absolute_difference_as_percent_of_the_mean_size": 20.3, "mean_absolute_difference_in_changes_between_members_as_percent_of_their_mean_size": 6.0}, "RPBE against r²SCAN+rVV10": {"on_each_member's_sign": {"agree": 1, "disagree": 2}, "on_each_pair's_order": {"agree": 3, "disagree": 0}, "mean_difference": 0.607, "mean_absolute_difference_as_percent_of_the_mean_size": 284.4, "mean_absolute_difference_in_changes_between_members_as_percent_of_their_mean_size": 12.0}, "CCSD(T) on a cluster against r²SCAN+rVV10": {"on_each_member's_sign": {"agree": 0, "disagree": 2}, "on_each_pair's_order": {"agree": 1, "disagree": 0}, "mean_difference": 0.41, "mean_absolute_difference_as_percent_of_the_mean_size": 200.0, "mean_absolute_difference_in_changes_between_members_as_percent_of_their_mean_size": 15.4}, "ωB97M-V on a cluster against r²SCAN+rVV10": {"on_each_member's_sign": {"agree": 0, "disagree": 2}, "on_each_pair's_order": {"agree": 1, "disagree": 0}, "mean_difference": 0.385, "mean_absolute_difference_as_percent_of_the_mean_size": 187.8, "mean_absolute_difference_in_changes_between_members_as_percent_of_their_mean_size": 7.7}}}, {"quantity": "the adsorption energy, in eV", "methods_and_checks": [{"for": ["Cl"], "about": "Plane-wave PAW DFT on slabs in VASP 6.6.1, with no zero-point terms. A learned potential proposed the structures, r²SCAN+rVV10 converged them, and any other method is a single point on those. This sort of step missed our check against measurements. Against 4 measured apparent activation energies, of silanes with silica's OH and of water with Al–CH₃, with zero-point terms added, r²SCAN+rVV10 was off by 0.27 eV on average (31% of their mean size), and too low in 2. On the same structures the error was 0.26 eV (30%) in HSE06-D3(BJ), 0.28 eV (33%) in rev-vdW-DF2, 0.48 eV (56%) in RPBE. Of 5 differences over 0.3 eV between those cases, r²SCAN+rVV10 had the right sign in 3, and was off by 0.45 eV (55%) on average. One reference was measured in supercritical CO₂, and one is our slope through two measured rates. No barrier of a metal precursor, or on a nitride, was checked. As a rough test of energies, one molecule's ligand exchanges in r²SCAN+rVV10 released this share of a whole cycle's measured heat, which includes the film's condensation: 72% for Al₂O₃. These checks, and any counts of repeated searches, are from calculations in our DFT code, another code. On our DFT code's structures for 81 cases, VASP's barriers and energies differed from that code's by a mean 0.016 eV in r²SCAN+rVV10 (1.4% of their mean size), by 0.009 eV or less in HSE06-D3(BJ) and RPBE (under 1%), and by 0.031 eV in rev-vdW-DF2 (3%). In the 38 quickest of 64 cases that were repeated whole, r²SCAN+rVV10's values differed by a median 0.013 eV (1%). But three of those searches ended with another path or site, and had values up to fourfold, or 1.5 eV, apart. RPBE has no dispersion term, so can put a state that dispersion binds, as it does a large adsorbed molecule, far too high. The methods' agreement is therefore also counted without it."}, {"for": ["Et", "Me"], "about": "Plane-wave PAW DFT on slabs in VASP 6.6.1, with no zero-point terms. A learned potential proposed the structures, r²SCAN+rVV10 converged them, and any other method is a single point on those. This sort of step missed our check against measurements. Against 4 measured apparent activation energies, of silanes with silica's OH and of water with Al–CH₃, with zero-point terms added, r²SCAN+rVV10 was off by 0.27 eV on average (31% of their mean size), and too low in 2. On the same structures the error was 0.26 eV (30%) in HSE06-D3(BJ), 0.28 eV (33%) in rev-vdW-DF2, 0.48 eV (56%) in RPBE. Of 5 differences over 0.3 eV between those cases, r²SCAN+rVV10 had the right sign in 3, and was off by 0.45 eV (55%) on average. One reference was measured in supercritical CO₂, and one is our slope through two measured rates. No barrier of a metal precursor, or on a nitride, was checked. As a rough test of energies, one molecule's ligand exchanges in r²SCAN+rVV10 released this share of a whole cycle's measured heat, which includes the film's condensation: 72% for Al₂O₃. These checks, and any counts of repeated searches, are from calculations in our DFT code, another code. On our DFT code's structures for 81 cases, VASP's barriers and energies differed from that code's by a mean 0.016 eV in r²SCAN+rVV10 (1.4% of their mean size), by 0.009 eV or less in HSE06-D3(BJ) and RPBE (under 1%), and by 0.031 eV in rev-vdW-DF2 (3%). In the 38 quickest of 64 cases that were repeated whole, r²SCAN+rVV10's values differed by a median 0.013 eV (1%). But three of those searches ended with another path or site, and had values up to fourfold, or 1.5 eV, apart. RPBE has no dispersion term, so can put a state that dispersion binds, as it does a large adsorbed molecule, far too high. The methods' agreement is therefore also counted without it. A value “on a cluster” is a hybrid's on the slab, corrected to the named method on a cluster that is cut from it, and so isn't independent of that hybrid's."}], "members": [{"member": "Cl", "note": "Its own record lists a doubt.", "r²SCAN+rVV10": -1.01, "HSE06-D3(BJ)": -0.9, "rev-vdW-DF2": -0.93, "RPBE": -0.43}, {"member": "Et", "note": "Its own record lists a doubt. In its adsorbed state a bond of the surface's own has already changed.", "r²SCAN+rVV10": -0.94, "CCSD(T) on a cluster": -0.85, "HSE06-D3(BJ)": -0.89, "rev-vdW-DF2": -0.87, "RPBE": -0.49, "ωB97M-V on a cluster": -0.86}, {"member": "Me", "note": "Its own record lists a doubt.", "r²SCAN+rVV10": -0.9, "CCSD(T) on a cluster": -0.78, "HSE06-D3(BJ)": -0.79, "rev-vdW-DF2": -0.82, "RPBE": -0.33, "ωB97M-V on a cluster": -0.77}], "agreement": {"margin": 0.03, "all methods but RPBE and CCSD(T) on a cluster and ωB97M-V on a cluster": {"on_each_member's_sign": {"agree": 3, "disagree": 0}, "on_each_pair's_order": {"agree": 2, "disagree": 0, "too_close_to_tell": 1}}, "all methods": {"on_each_member's_sign": {"agree": 3, "disagree": 0}, "on_each_pair's_order": {"agree": 2, "disagree": 1}}, "HSE06-D3(BJ) against r²SCAN+rVV10": {"on_each_member's_sign": {"agree": 3, "disagree": 0}, "on_each_pair's_order": {"agree": 2, "disagree": 0, "too_close_to_tell": 1}, "mean_difference": 0.09, "mean_absolute_difference_as_percent_of_the_mean_size": 9.5, "mean_absolute_difference_in_changes_between_members_as_percent_of_their_mean_size": 54.5}, "rev-vdW-DF2 against r²SCAN+rVV10": {"on_each_member's_sign": {"agree": 3, "disagree": 0}, "on_each_pair's_order": {"agree": 3, "disagree": 0}, "mean_difference": 0.0767, "mean_absolute_difference_as_percent_of_the_mean_size": 8.1, "mean_absolute_difference_in_changes_between_members_as_percent_of_their_mean_size": 9.1}, "RPBE against r²SCAN+rVV10": {"on_each_member's_sign": {"agree": 3, "disagree": 0}, "on_each_pair's_order": {"agree": 2, "disagree": 1}, "mean_difference": 0.533, "mean_absolute_difference_as_percent_of_the_mean_size": 56.1, "mean_absolute_difference_in_changes_between_members_as_percent_of_their_mean_size": 118.2}, "CCSD(T) on a cluster against r²SCAN+rVV10": {"on_each_member's_sign": {"agree": 2, "disagree": 0}, "on_each_pair's_order": {"agree": 1, "disagree": 0}, "mean_difference": 0.105, "mean_absolute_difference_as_percent_of_the_mean_size": 11.4, "mean_absolute_difference_in_changes_between_members_as_percent_of_their_mean_size": 75.0}, "ωB97M-V on a cluster against r²SCAN+rVV10": {"on_each_member's_sign": {"agree": 2, "disagree": 0}, "on_each_pair's_order": {"agree": 1, "disagree": 0}, "mean_difference": 0.105, "mean_absolute_difference_as_percent_of_the_mean_size": 11.4, "mean_absolute_difference_in_changes_between_members_as_percent_of_their_mean_size": 125.0}}}, {"quantity": "the reaction energy, in eV", "methods_and_checks": [{"for": ["Cl"], "about": "Plane-wave PAW DFT on slabs in VASP 6.6.1, with no zero-point terms. A learned potential proposed the structures, r²SCAN+rVV10 converged them, and any other method is a single point on those. This sort of step missed our check against measurements. Against 4 measured apparent activation energies, of silanes with silica's OH and of water with Al–CH₃, with zero-point terms added, r²SCAN+rVV10 was off by 0.27 eV on average (31% of their mean size), and too low in 2. On the same structures the error was 0.26 eV (30%) in HSE06-D3(BJ), 0.28 eV (33%) in rev-vdW-DF2, 0.48 eV (56%) in RPBE. Of 5 differences over 0.3 eV between those cases, r²SCAN+rVV10 had the right sign in 3, and was off by 0.45 eV (55%) on average. One reference was measured in supercritical CO₂, and one is our slope through two measured rates. No barrier of a metal precursor, or on a nitride, was checked. As a rough test of energies, one molecule's ligand exchanges in r²SCAN+rVV10 released this share of a whole cycle's measured heat, which includes the film's condensation: 72% for Al₂O₃. These checks, and any counts of repeated searches, are from calculations in our DFT code, another code. On our DFT code's structures for 81 cases, VASP's barriers and energies differed from that code's by a mean 0.016 eV in r²SCAN+rVV10 (1.4% of their mean size), by 0.009 eV or less in HSE06-D3(BJ) and RPBE (under 1%), and by 0.031 eV in rev-vdW-DF2 (3%). In the 38 quickest of 64 cases that were repeated whole, r²SCAN+rVV10's values differed by a median 0.013 eV (1%). But three of those searches ended with another path or site, and had values up to fourfold, or 1.5 eV, apart. RPBE has no dispersion term, so can put a state that dispersion binds, as it does a large adsorbed molecule, far too high. The methods' agreement is therefore also counted without it."}, {"for": ["Et", "Me"], "about": "Plane-wave PAW DFT on slabs in VASP 6.6.1, with no zero-point terms. A learned potential proposed the structures, r²SCAN+rVV10 converged them, and any other method is a single point on those. This sort of step missed our check against measurements. Against 4 measured apparent activation energies, of silanes with silica's OH and of water with Al–CH₃, with zero-point terms added, r²SCAN+rVV10 was off by 0.27 eV on average (31% of their mean size), and too low in 2. On the same structures the error was 0.26 eV (30%) in HSE06-D3(BJ), 0.28 eV (33%) in rev-vdW-DF2, 0.48 eV (56%) in RPBE. Of 5 differences over 0.3 eV between those cases, r²SCAN+rVV10 had the right sign in 3, and was off by 0.45 eV (55%) on average. One reference was measured in supercritical CO₂, and one is our slope through two measured rates. No barrier of a metal precursor, or on a nitride, was checked. As a rough test of energies, one molecule's ligand exchanges in r²SCAN+rVV10 released this share of a whole cycle's measured heat, which includes the film's condensation: 72% for Al₂O₃. These checks, and any counts of repeated searches, are from calculations in our DFT code, another code. On our DFT code's structures for 81 cases, VASP's barriers and energies differed from that code's by a mean 0.016 eV in r²SCAN+rVV10 (1.4% of their mean size), by 0.009 eV or less in HSE06-D3(BJ) and RPBE (under 1%), and by 0.031 eV in rev-vdW-DF2 (3%). In the 38 quickest of 64 cases that were repeated whole, r²SCAN+rVV10's values differed by a median 0.013 eV (1%). But three of those searches ended with another path or site, and had values up to fourfold, or 1.5 eV, apart. RPBE has no dispersion term, so can put a state that dispersion binds, as it does a large adsorbed molecule, far too high. The methods' agreement is therefore also counted without it. A value “on a cluster” is a hybrid's on the slab, corrected to the named method on a cluster that is cut from it, and so isn't independent of that hybrid's."}], "members": [{"member": "Cl", "note": "Its own record lists a doubt.", "r²SCAN+rVV10": 0.22, "HSE06-D3(BJ)": 0.33, "rev-vdW-DF2": 0.22, "RPBE": 0.25}, {"member": "Et", "note": "Its own record lists a doubt.", "r²SCAN+rVV10": -1.94, "HSE06-D3(BJ)": -1.75, "rev-vdW-DF2": -1.82, "RPBE": -1.86}, {"member": "Me", "note": "Its own record lists a doubt.", "r²SCAN+rVV10": -1.86, "HSE06-D3(BJ)": -1.68, "rev-vdW-DF2": -1.77, "RPBE": -1.61}], "agreement": {"margin": 0.03, "all methods but RPBE": {"on_each_member's_sign": {"agree": 3, "disagree": 0}, "on_each_pair's_order": {"agree": 3, "disagree": 0}}, "all methods": {"on_each_member's_sign": {"agree": 3, "disagree": 0}, "on_each_pair's_order": {"agree": 3, "disagree": 0}}, "HSE06-D3(BJ) against r²SCAN+rVV10": {"on_each_member's_sign": {"agree": 3, "disagree": 0}, "on_each_pair's_order": {"agree": 3, "disagree": 0}, "mean_difference": 0.16, "mean_absolute_difference_as_percent_of_the_mean_size": 11.9, "mean_absolute_difference_in_changes_between_members_as_percent_of_their_mean_size": 3.7}, "rev-vdW-DF2 against r²SCAN+rVV10": {"on_each_member's_sign": {"agree": 3, "disagree": 0}, "on_each_pair's_order": {"agree": 3, "disagree": 0}, "mean_difference": 0.07, "mean_absolute_difference_as_percent_of_the_mean_size": 5.2, "mean_absolute_difference_in_changes_between_members_as_percent_of_their_mean_size": 5.6}, "RPBE against r²SCAN+rVV10": {"on_each_member's_sign": {"agree": 3, "disagree": 0}, "on_each_pair's_order": {"agree": 3, "disagree": 0}, "mean_difference": 0.12, "mean_absolute_difference_as_percent_of_the_mean_size": 9.0, "mean_absolute_difference_in_changes_between_members_as_percent_of_their_mean_size": 10.2}}}]}